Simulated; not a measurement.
{"step": "BHCl* → BCl* + H*", "face": "W(110)", "about": "Part of a network of reactions for the thermal atomic layer deposition of W on itself. The slab was cut from the crystal at rev-vdW-DF2's lattice (a = 3.172 Å), and is 6.7 Å thick, with its lowest 50% of atoms held. In rev-vdW-DF2's tests of this slab with Cl, CO and an adatom, a finer k-mesh than the energies' moved an energy of adsorption by up to 0.04 eV (2.1%), a wider cell (where the site was the same) by 0.010 eV (0.5%), and more held layers by 0.02 eV (0.8%), where the percentages are of those energies' mean size.", "method": "Plane-wave PAW DFT in our DFT code. rev-vdW-DF2 made the structures and vibrations, from starts that learned potentials proposed, and r²SCAN+rVV10, optB88-vdW and RPBE are single points on those structures. optB88-vdW is close kin to rev-vdW-DF2, so their agreement shows little, and RPBE has no dispersion, so it binds large fragments too weakly. A star marks what is adsorbed. Each fragment is alone in its cell on a clean face, where a film that grows is crowded and rough. Energies are electronic, with no zero-point energy unless they say so. The slab is W64, with its lowest 32 atoms held, in a cell of 1.14 nm² by 22.5 Å, with a dipole correction. Its k-mesh is 3×3 for structures and 3×3 for energies, which are extrapolated from a Gaussian smearing of 0.2 eV. Each energy had a search for lower electronic states. rev-vdW-DF2's also tested for a magnet, and the other methods have spin only where it found one. Wavenumbers are with the slab held still, so by the reduced mass the stretch of a bond to one of its atoms is too low, by up to about half where that atom is much the lighter. Reactants and products are each at their lowest found, and apart, from runs that aren't among those timed here. Atoms count as bonded within 1.22 times the sum of their covalent radii plus 0.1 Å, and hollows of different stacking aren't told apart.", "search": "The learned potential PET-MAD began 18 scans and 40 guesses with the bonds half made, and refined the lowest, which it also tried at 24 other places. Another learned potential climbed from 32 copies of the lowest tops. DFT tried 3 of the lowest paths, and a lower one may exist. Moves between sites and conformers are taken to be faster than the step. One calculator jumped between all these structures, which is the likely cause of any warning on its trajectory's energy.", "known_errors": ["Against 15 barriers of small molecules on Ru, Rh, Ir and NiAl, derived from measurements (three are those of functionals that match molecular beams, one of them RPBE), the mean absolute error was 0.41 eV (46% of the mean size) in rev-vdW-DF2, 0.50 (55%) in r²SCAN+rVV10, 0.35 (39%) in optB88-vdW and 0.16 (18%) in RPBE. On average rev-vdW-DF2 put the 7 from the gas 0.56 eV (77%) too low, the 5 splittings on the surface 0.29 eV (31%) too low and the 3 recombinations 0.28 eV (22%) too high. In rev-vdW-DF2, 29 differences between them of over 0.2 eV (0.87 on average) were 58% off, and 86% had the right sign. So rev-vdW-DF2 missed our pass mark (0.2 eV and 25%, with differences under 50% off and 85% right in sign). RPBE met it. Trends between faces are barely tested. No measured case had a halogen, a precursor or a large ligand, or was on Mo or a silicide.", "A random 162 steps were searched again on PET-MAD alone, about three times as hard and from another seed. In rev-vdW-DF2 its top was over 0.1 eV lower (about 14% of a typical barrier) in 24, and that much higher in 11. Only 10 of the lower ones were converged saddles that lead to the products, and those were at most 0.5 eV lower.", "As a test of the program alone, VASP made r²SCAN+rVV10 single points on the same structures for 1099 steps of smaller fragments without spin. Its barriers differed from our DFT code's by a mean 0.004 eV (0.6% of their mean size), and by at most 0.03."], "outcome": "The top is a saddle that was converged on DFT's forces, with a negative curvature along its mode. DFT relaxations from its two sides gave the structures before and after it. Those could stop at 0.05 eV/Å, so either may be a shelf and no true minimum.", "top_above_the_reactants_eV": {"rev-vdW-DF2": 0.21, "r²SCAN+rVV10": 0.21, "optB88-vdW": 0.23, "RPBE": 0.14, "range": "0.09 eV, 46% of their mean size (0.02 eV without RPBE)"}, "reaction_energy_eV": {"rev-vdW-DF2": -0.22, "r²SCAN+rVV10": -0.27, "optB88-vdW": -0.22, "RPBE": -0.31, "range": "0.09 eV, 35% of their mean size (0.05 eV without RPBE)", "signs": "agree"}, "rates": {"about": "By transition-state theory, at kT/h over the highest in free energy of the top and the two sides, with no tunnelling, diffusion or count of equivalent paths. Where two fragments meet, a constant is per site, and is to be multiplied by both coverages. The adsorbate's atoms vibrate harmonically on a rigid slab, with imaginary modes and those under 50 cm⁻¹ raised to that, which understates the entropy of what is loosely bound.", "°C": [200, 300, 400], "forward": {"rev-vdW-DF2_zero_point_change_to_the_top_eV": -0.08, "rev-vdW-DF2_prefactor_over_the_top_at_300_°C_per_s": "4.3e+12", "log10_rate_constant_per_s": {"rev-vdW-DF2": [11.2, 11.5, 11.7], "r²SCAN+rVV10": [11.3, 11.5, 11.7], "optB88-vdW": [11.0, 11.4, 11.6], "RPBE": [12.0, 12.2, 12.3], "range": [1.0, 0.8, 0.7], "range_without_RPBE": [0.3, 0.1, 0.1]}}, "backward": {"rev-vdW-DF2_zero_point_change_to_the_top_eV": -0.03, "rev-vdW-DF2_prefactor_over_the_top_at_300_°C_per_s": "6.2e+12", "log10_rate_constant_per_s": {"rev-vdW-DF2": [8.5, 9.3, 9.8], "r²SCAN+rVV10": [8.0, 8.9, 9.5], "optB88-vdW": [8.3, 9.1, 9.7], "RPBE": [8.4, 9.2, 9.8], "range": [0.5, 0.4, 0.3], "range_without_RPBE": [0.5, 0.4, 0.3]}}}, "in_rev-vdW-DF2": {"apart": {"BHCl*": "B to 4 W; H to 1 W; Cl to 1 W", "BCl*": "B to 4 W", "H*": "H to 3 W"}, "along_the_path": {"before": {"eV_against_the_top_on_the_structures_mesh": -0.21, "parting_B1–H2_Å": 1.29, "bonded": "B to 4 W; H to 1 W; Cl to 1 W"}, "top": {"eV_against_the_top_on_the_structures_mesh": 0.0, "parting_B1–H2_Å": 1.68, "bonded": "B to 4 W; H to 2 W"}, "after": {"eV_against_the_top_on_the_structures_mesh": -0.29, "parting_B1–H2_Å": 2.5, "bonded": "B to 4 W; H to 3 W"}}, "at_the_top": {"bonds_to_the_slab_Å": {"B1–W(s)": [2.23, 2.24, 2.55, 2.74], "H2–W(s)": [1.86, 2.08]}, "own_bonds_Å": {"B1–Cl3": 1.78}, "bader_charge_e": -0.84, "bader_charges_e": {"B1": 0.18, "H2": -0.34, "Cl3": -0.68}, "work_function_eV": {"clean": 5.02, "with_it": 5.23}, "d_band_centre_of_the_bonded_atoms_when_clean_eV": 0.0, "largest_move_of_a_slab_atom_Å": 0.08, "wavenumbers_cm-1": "544i 58 81 222 284 387 759 826 1489", "structure_Å": "B1 0.00 0.00 1.51; H2 -0.33 1.65 1.40; Cl3 -0.06 -0.26 3.27; W(s) -1.04 -1.28 0.00; W(s) -1.90 1.34 0.07; W(s) 1.71 -1.20 0.06; W(s) 0.88 1.39 0.01"}}, "run_times": ["a search for a fragment's poses with the learned potential PET-MAD (67 atoms): 120 s on 16 vCPUs (Intel Xeon).", "a search for a step's saddles with the learned potential PET-MAD (67 atoms): 363 s on 16 vCPUs (AMD EPYC).", "rev-vdW-DF2 search for a saddle and its ends in our DFT code, with the learned potential PET-MAD choosing the steps, 2 runs (67 atoms): 500 to 1,003 s each on 16 vCPUs (AMD EPYC).", "rev-vdW-DF2 relaxation of a slab in our DFT code (64 atoms): 78 s on 16 vCPUs (Intel Xeon).", "rev-vdW-DF2 single point on a slab in our DFT code, with a search for lower electronic states, 3 runs (64 to 67 atoms): 35 to 337 s each on 16 vCPUs (AMD EPYC).", "r²SCAN+rVV10 single point on a slab in our DFT code, with a search for lower electronic states, 2 runs (64 to 67 atoms): 196 to 262 s each on 16 vCPUs (Intel Xeon).", "optB88-vdW single point on a slab in our DFT code, with a search for lower electronic states, 2 runs (64 to 67 atoms): 57 to 75 s each on 16 vCPUs (AMD EPYC, Intel Xeon).", "RPBE single point on a slab in our DFT code, with a search for lower electronic states, 2 runs (64 to 67 atoms): 36 to 62 s each on 16 vCPUs (AMD EPYC, Intel Xeon).", "searches for saddles and their ends with a learned potential, and not DFT (67 atoms): 14 s on one shared H100.", "rev-vdW-DF2 force constants of an adsorbate by finite differences in our DFT code (67 atoms): 502 s on 16 vCPUs (AMD EPYC)."]}